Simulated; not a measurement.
{"formula": "Pb3CuGe5O14", "space_group": "C2/c", "property": "relaxed structure and formation energy", "method": {"name": "r²SCAN", "program": "dft", "known_error": "On oxides and halides in our tests, it missed measured formation enthalpies by 0.07 eV per atom and volumes by 1% on average. Its competing phases and elements may have used any of our builds. Put on one zero, their energies agreed within 0.13 meV per atom in nine of ten, but about one magnetic run in fifty ended in another state."}, "notes": ["A learned potential took the relaxation's first steps, and DFT finished it. No distortion of lower symmetry was looked for, except any that an order of spins or orbitals brings, so the crystal may be unstable against one.", "The values with spin–orbit coupling rest on a further run, with no atom moved and the spins started along c. All the others leave it out. In our tests on four compounds of Pb, formation energies lay 0.12 eV per atom below measured enthalpies on average without the coupling, and 0.03 below with it.", "The hull is built from a list of measured and predicted phases of these elements, in the same method. Most of those were relaxed by a learned potential and then loosely by DFT, which in a few left the potential's cell as it was.", "In our tests the cohesive energies of 22 transition metals missed by 0.4 eV per atom on average, and a compound carries its elements' errors in proportion.", "Without spin–orbit coupling, which lowers free atoms of Tl, Pb, Bi and Po, the cohesive energy is too high.", "A label such as Pb1 counts that element's sites, in the structure's order.", "The formation energy is relative to fcc Pb, fcc Cu, diamond Ge and O₂ molecules.", "Our list of phases has no other structure of this formula, so none was compared.", "r²SCAN binds monovalent Cu in oxides too weakly against divalent Cu and the metal, by about 0.1 eV for each Cu atom in our test against measurement. So it makes Cu₂O unstable against CuO and Cu, though the real one is stable.", "r²SCAN can choose the wrong magnetic order, or give one to a crystal that really has none."], "caution": "Some of these results are doubtful; see the notes after them.", "structure": {"cell": {"a": 18.002, "b": 8.168, "c": 10.423, "beta": 124.29}, "sites": [["Pb", "4e", 0, 0.3512, 0.25], ["Pb", "8f", 0.1861, 0.0316, 0.4381], ["Cu", "4a", 0, 0, 0], ["Ge", "4e", 0, 0.7856, 0.25], ["Ge", "8f", 0.1237, 0.2948, 0.6537], ["Ge", "8f", 0.1623, 0.3182, 0.1326], ["O", "8f", 0.0548, 0.3806, 0.7056], ["O", "8f", 0.0637, 0.0654, 0.7133], ["O", "8f", 0.0767, 0.1707, 0.4872], ["O", "8f", 0.0977, 0.1966, 0.9677], ["O", "8f", 0.1505, 0.2725, 0.2814], ["O", "8f", 0.153, 0.4706, 0.5861], ["O", "8f", 0.2267, 0.2228, 0.8178]], "relaxed_in": "r²SCAN", "before_relaxation": {"source": "a calculated one from the Materials Project", "space_group": "C2/c", "cell": {"a": 18.224, "b": 8.268, "c": 10.551, "beta": 124.26}, "sites": [["Pb", "4e", 0, 0.3521, 0.25], ["Pb", "8f", 0.1866, 0.0306, 0.4389], ["Cu", "4a", 0, 0, 0], ["Ge", "4e", 0, 0.7843, 0.25], ["Ge", "8f", 0.1236, 0.2951, 0.6546], ["Ge", "8f", 0.1625, 0.3176, 0.1344], ["O", "8f", 0.0553, 0.3825, 0.7073], ["O", "8f", 0.0642, 0.0682, 0.7127], ["O", "8f", 0.0766, 0.1726, 0.4867], ["O", "8f", 0.0978, 0.1947, 0.9702], ["O", "8f", 0.1527, 0.275, 0.2858], ["O", "8f", 0.1529, 0.4715, 0.5863], ["O", "8f", 0.2271, 0.2249, 0.8197]]}}, "values": {"formation_energy_eV_per_atom": -1.611, "energy_above_hull_meV_per_atom": 4, "cohesive_energy_eV_per_atom": 4.72, "band_gap_eV": 1.81, "gap_is_direct": false, "least_direct_gap_eV": 2.01, "density_g_per_cm3": 6.67, "volume_Å3_per_atom": 13.76, "magnetic_order": "ferromagnetic", "kind_of_order_is_decided_in_this_method": false, "net_moment_μB_per_formula_unit": 1.0, "formation_energy_with_spin_orbit_eV_per_atom": -1.568, "band_gap_with_spin_orbit_eV": 1.78, "dimensions_of_bonding": 3, "is_polar": false, "nearest_neighbours_Å": {"Ge–O": 1.72, "Cu–O": 1.92, "Pb–O": 2.27}, "neighbours": {"Pb1": "6 O (2 at 2.52, 2 at 2.55 and 2 at 2.62 Å)", "Pb2": "5 O at 2.27 to 2.73 Å [1 more O at 3.05 Å]", "Cu": "6 O (2 at 1.92, 2 at 2.02 and 2 at 2.54 Å)", "Ge1": "6 O (2 at 1.85, 2 at 1.88 and 2 at 1.94 Å) [GeO₆ octahedron, angles 86 to 98°]", "Ge2": "5 O (4 at 1.75 to 1.80 and 1 at 2.41 Å)", "Ge3": "4 O at 1.72 to 1.79 Å [GeO₄ tetrahedron, angles 100 to 115°]", "O1": "2 Ge at 1.75 and 1.88 Å (110° apart) and 1 Pb at 2.55 Å", "O2": "2 Ge at 1.85 and 2.41 Å, 1 Cu at 1.92 Å and 1 Pb at 2.27 Å", "O3": "1 Ge at 1.76 Å, 1 Cu at 2.02 Å (Ge–O–Cu 107°) and 2 Pb at 2.52 and 2.56 Å", "O4": "2 Ge at 1.74 and 1.94 Å (140° apart), 1 Cu at 2.54 Å and 1 Pb at 2.58 Å", "O5": "1 Ge at 1.72 Å and 2 Pb at 2.40 and 2.62 Å", "O6": "2 Ge at 1.77 and 1.80 Å (132° apart)", "O7": "2 Ge at 1.77 and 1.79 Å (137° apart) and 1 Pb at 2.73 Å"}, "shortest_distances_of_other_pairs_Å": {"Ge–Ge": 2.99, "Cu–Ge": 3.05, "Pb–Ge": 3.42, "Pb–Cu": 3.76, "Pb–Pb": 3.81}, "lowest_mixture_of_other_formulas": [{"formula": "PbGeO3", "space_group": "R-3", "share_of_atoms": 0.652, "formation_energy_eV_per_atom": -1.647, "structure_is_from": "the Materials Project"}, {"formula": "GeO2", "space_group": "P4_2/mnm", "share_of_atoms": 0.261, "formation_energy_eV_per_atom": -1.818, "structure_is_from": "the Materials Project"}, {"formula": "CuO", "space_group": "C2/c", "share_of_atoms": 0.087, "formation_energy_eV_per_atom": -0.771, "structure_is_from": "the Materials Project"}], "energy_above_that_mixture_meV_per_atom": 4}, "notes_on_the_results": {"notes": ["The lowest orders that were compared lie within 1 meV per magnetic atom of each other, so in this method the crystal would order only below about 10 K, if at all, unless other pairs of spins couple more strongly.", "Through its 6 O, Pb1 shares edges with 2 Pb and 1 Ge, and corners with 2 Cu and 6 Ge. Through its 5 O, Pb2 shares edges with 1 Pb, 1 Cu and 2 Ge, and corners with 1 Cu and 4 Ge. Through its 6 O, Cu shares edges with 2 Pb and 4 Ge, and corners with 4 Pb and 2 Ge. Through its 6 O, Ge1 shares edges with 3 Pb, 2 Cu and 2 Ge, and corners with 2 Ge (Ge–O–Ge 140°). Through its 5 O, Ge2 shares edges with 1 Pb, 1 Cu and 1 Ge, and corners with 3 Pb and 2 Ge (Ge–O–Ge 132 to 137°). Through its 4 O, Ge3 shares corners with 4 Pb, 1 Cu and 3 Ge (Ge–O–Ge 132 to 140°).", "The relaxed crystal is itself among the listed phases, one from the Materials Project, and the Materials Project or the COD lists a sample in its space group.", "The magnetic order is undecided, since the lowest states are too close to rank with confidence.", "The band gap runs from the top of the valence bands at the zone-boundary point k = (0.5, 0.5, 0) in the majority spin to the bottom of the conduction bands at a point near k = (1.05, 0, −0.26) in the other. The least direct gap within one spin lies at the zone-boundary point k = (1, 0, 0). Here k is in the reciprocal axes of the conventional cell.", "Without a U, the gap in r²SCAN of a compound with moments on an open d shell can be several times too narrow."]}, "run_times": {"relaxation_and_ground_state": ["The learned potential PET-MAD, first guess at the structure, which DFT may not use (46 atoms): 15 s on 4 vCPUs (AMD EPYC).", "r²SCAN single point, 8 runs: from 12 s (46 atoms, 16 k-points, light settings) to 87 s (46 atoms, 72 k-points, spin-polarised) on 4 vCPUs, summing to 5.8 min.", "r²SCAN single point, 5 runs (spin-polarised): from 3 s (46 atoms, 30 k-points, light settings) to 5 s (46 atoms, 72 k-points) on one H100 GPU, summing to 20 s.", "r²SCAN single point (92 atoms, 18 k-points, spin-polarised, light settings): 52 s on 16 vCPUs (AMD EPYC).", "r²SCAN relaxation (46 atoms, 16 k-points, spin-polarised, 6 steps): 73 s on 4 vCPUs (AMD EPYC 9R45).", "r²SCAN single point with band energies, 2 runs (46 atoms, 72 k-points, spin-polarised): 5 s (bands at 44 k-points) and 5 s (bands at 48 k-points) on one H100 GPU.", "r²SCAN single point with band energies (46 atoms, 16 k-points, bands at 16 k-points, spin-polarised): 30 s on 16 vCPUs (AMD EPYC).", "r²SCAN+SOC single point with band energies (46 atoms, 16 k-points, bands at 16 k-points): 27 s on one H100 GPU.", "Together these used 51 vCPU-minutes and 57 s of an H100."]}}